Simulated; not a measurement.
{"formula": "CaCuAs2O7", "space_group": "P2_1/c", "property": "Bader charges", "method": {"name": "r²SCAN+U (U = 3 eV on Cu), with Bader's analysis of the density", "program": "our DFT code", "known_error": "In our tests on over 100 crystals, our DFT code's and VASP's mean charges of an element differed by 0.01 e in the median, and by about 0.3 e at most, in perchlorates, where our DFT code's match a calculation with all the electrons."}, "notes": ["A Bader charge is not an oxidation state: in a salt it's usually smaller, and in an alloy it also counts how the atoms share the space.", "Our own script averages the atoms' charges, and gives any maximum of the density on a bond between two like atoms of a non-metal or metalloid to those atoms.", "The remaining notes are on the crystal's structure and ground state.", "In our tests on ten oxides and oxychlorides of divalent Cu, the gap in r²SCAN with a U missed measured ones by 0.4 eV on average, and was from 1.0 too narrow to 0.4 too wide.", "r²SCAN+U can choose the wrong magnetic order, or give one to a crystal that really has none."], "structure": {"cell": {"a": 7.234, "b": 8.932, "c": 9.275, "beta": 109.55}, "sites": [["Ca", "4e", 0.2495, 0.0658, 0.4432], ["Cu", "4e", 0.2135, 0.0522, 0.8171], ["As", "4e", 0.0211, 0.6992, 0.4545], ["As", "4e", 0.4189, 0.7385, 0.7342], ["O", "4e", 0.0025, 0.5886, 0.3044], ["O", "4e", 0.01, 0.6195, 0.9138], ["O", "4e", 0.153, 0.1786, 0.9651], ["O", "4e", 0.2486, 0.6407, 0.5809], ["O", "4e", 0.3477, 0.5816, 0.2159], ["O", "4e", 0.3681, 0.2295, 0.8005], ["O", "4e", 0.4256, 0.6432, 0.8902]], "relaxed_in": "r²SCAN+U (U = 3 eV on Cu)", "starting_structure": "a measured one from the Crystallography Open Database"}, "values": {"mean_charges_e": {"Ca": 1.68, "Cu": 1.32, "As": 2.84, "O": -1.24}, "mean_basin_volumes_Å3": {"Ca": 11.9, "Cu": 10.8, "As": 7.7, "O": 14.7}}, "ground_state": {"method": "r²SCAN+U", "program": "our DFT code", "energy_above_hull_meV_per_atom": 8, "magnetic_order": "antiferromagnetic"}, "run_times": {"this_property": ["Our DFT code, r²SCAN+U single point with Bader charges (44 atoms, 72 k-points, spin-polarised): 3.2 min on 16 vCPUs (AMD EPYC)."]}}